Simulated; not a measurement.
{"material": "amorphous SiO₂/largely crystalline HfO₂ with an oxide layer of 50% Mg and 50% Po, at 10.9×10¹⁴ cations/cm²", "family": "thinner and thicker dipole layers between amorphous silica and largely crystalline hafnia", "design": {"dopant": "Mg", "codopant": "Po", "share": 50, "cations": 12}, "added_cations_1e14_per_cm2": {"Mg": 5.44, "Po": 5.44}, "method": "Learned potentials made this structure. NEP89 quenched the two films, and PET-MAD relaxed them, and then, with every mass set to 25 u, melted the middle of the stack at 5000 K, held it at 3200 K for 4.5 ps, cooled it to 1400 K in 9 ps and then to 100 K, and relaxed it. r²SCAN at 500 eV (PAW, Γ point, dipole correction) then relaxed it for up to 12 steps, towards 0.12 eV/Å. Atoms tagged 0 stayed where the potentials put them, and those tagged 2 moved as one body. The undoped stacks' and crystalline oxides' values were calculated beforehand in the DFT code, with the same PAW files. A threshold shift is the vacuum step of a blank, which is the same stack with a layer of HfO₂, less this stack's. The blank's layer has as many cations as this one. What HSE06 adds to the blank is taken from a blank with eight. No cell was tested for whether bonds still join the silica to the hafnia.", "check_against_measurements": "At this dose the method failed its check. With La, Al and Y, mean shifts from the blank were 0.37 V off, where predicting no shift gives 0.29, though the three came out in the measured order. From the stack with no layer, which wasn't the check's zero, they were 0.20 V off. The measured values were interpolated or scaled from other doses, and the other elements and quantities are unchecked at this one. Measured with Mg alone, in other stacks: −0.2 V (Ritzenthaler et al., ICICDT 2015) and −0.5 V (Sato et al., VLSI Symposium 2008), both at unknown doses. No measured shift was compared for Po.", "limits": "There is no silicon channel, gate metal or fixed charge, and the layer was put at the interface by hand. The potentials have no explicit long-range electrostatics. PET-MAD's energies favour large dipoles more than r²SCAN's do, so it probably exaggerates differences between layers. The slab's free faces can set its gap. The melt's height is fixed by an assumed volume for each oxide, which the added thickness mostly repeats.", "note": "This is one small glass. Its step scatters from glass to glass by 0.6 to 1.2 V, depending on the layer, so only the mean of many is a prediction. A state's shares are as the DFT code divides it among the atoms, and another division would give other shares.", "zero_of_the_shifts": "The blank only adds HfO₂ to HfO₂, which should shift nothing, yet its vacuum step lies 0.41 ± 0.05 V from that of the stack with no layer, for an unknown cause. So the zero of these shifts is unsure by about that much, and those from the blank were mostly more negative than the measured ones.", "threshold_shift_of_all_cells_V": {"mean": -0.661, "standard_error": 0.072, "cells": 127, "mean_from_the_stack_with_no_layer": -0.252}, "r2SCAN": {"vacuum_step_hafnia_less_silica_eV": -1.339, "slab_gap_eV": 2.593, "highest_filled_state_shares": {"O": 0.95, "Si": 0.04, "Hf": 0.0, "Mg": 0.01, "Po": 0.0}, "lowest_empty_state_shares": {"O": 0.51, "Si": 0.0, "Hf": 0.05, "Mg": 0.02, "Po": 0.42}, "threshold_shift_V": 0.282, "largest_force_left_eV_per_angstrom": 0.154, "dopants": {"Mg": {"effective_coordination_number": 4.58, "oxygen_bond_angstrom": 2.07, "share_of_its_oxygens_on_Si": 0.41, "share_of_its_oxygens_on_Hf": 0.45}, "Po": {"effective_coordination_number": 3.62, "oxygen_bond_angstrom": 2.085, "share_of_its_oxygens_on_Si": 0.18, "share_of_its_oxygens_on_Hf": 0.55}}, "Si_O_Si_bridges": 43, "oxygens_on_one_Si": 10, "O_O_bonds": 0}, "structure_from_the_learned_potentials": {"cell_angstrom": [10.5, 10.5, 30.0], "elements": "O Si O O Si O O O Si O O O Si Si O O Si O O Si Si Si O O O O O O O Si Si O O Si O Si Si O Si O O O O O O O Si O O Si O Si O Si O Si O O O Si O O O Si O O Si Si O O O O O O Hf O O Hf O Hf O Hf O O Hf O O O O O O Hf O O Hf Hf O O Hf O Hf O O O O O O Hf Hf Hf O Hf O Hf Hf O Hf O O O O Hf O O O Hf Hf O O Hf O O O Hf O O Hf O O O Hf O O O Mg O Po Mg O Mg Mg O Po O Po O Po O O O O O O O Po O O O O Po Mg O O Mg", "tags": "111010011110011110000000011011011100110100001000111110100110100100001011222122221211212122112121111122112111112221121122112212211222121112221221111111111111111111111111111111", "positions_angstrom": [[7.945, 7.773, 17.257], [4.771, 8.898, 13.057], [5.942, 6.12, 9.287], [5.727, 4.44, 7.43], [2.817, 8.078, 11.108], [9.86, 3.636, 6.03], [4.069, 10.345, 7.768], [7.567, 7.733, 10.456], [2.038, 2.832, 13.193], [6.942, 3.724, 9.784], [2.179, 9.574, 11.174], [3.89, 1.062, 5.426], [5.192, 7.603, 6.214], [7.207, 2.044, 9.652], [0.816, 4.685, 9.727], [3.283, 5.66, 9.159], [1.68, 5.959, 9.321], [2.062, 2.992, 5.779], [9.553, 6.292, 6.188], [6.739, 4.906, 8.587], [4.602, 10.347, 6.223], [10.162, 10.208, 6.656], [0.714, 2.523, 7.966], [4.682, 3.587, 5.342], [3.867, 2.398, 7.685], [6.55, 1.024, 13.678], [3.276, 3.493, 13.98], [0.279, 1.008, 5.858], [8.659, 1.975, 8.931], [8.564, 8.672, 9.557], [3.622, 2.554, 6.065], [1.667, 7.074, 10.554], [4.427, 10.279, 12.251], [7.317, 7.3, 11.989], [6.201, 0.14, 6.391], [4.479, 6.776, 9.058], [9.556, 2.901, 14.29], [0.217, 2.216, 10.452], [4.22, 1.172, 8.71], [3.409, 1.108, 10.098], [7.399, 4.626, 5.454], [4.439, 8.884, 5.516], [8.222, 4.952, 7.901], [5.248, 6.187, 5.419], [5.828, 1.439, 9.044], [1.017, 6.368, 7.895], [5.783, 4.693, 5.837], [9.318, 7.638, 8.524], [1.713, 3.809, 11.939], [0.38, 3.803, 11.001], [7.36, 1.394, 11.138], [3.103, 0.386, 11.533], [2.369, 1.363, 12.57], [8.778, 4.847, 6.354], [5.933, 3.374, 12.6], [7.301, 9.563, 6.894], [8.658, 9.953, 6.115], [8.778, 10.386, 13.075], [6.082, 3.198, 15.591], [10.303, 7.266, 7.279], [8.789, 5.973, 19.074], [10.142, 0.188, 8.21], [4.367, 7.405, 7.584], [7.819, 1.098, 12.667], [7.586, 9.566, 8.496], [0.325, 8.695, 6.626], [10.347, 1.604, 8.977], [0.586, 2.57, 6.351], [9.676, 4.522, 11.81], [6.732, 8.081, 6.491], [9.554, 9.369, 10.576], [4.116, 7.942, 10.119], [8.769, 9.474, 22.644], [5.269, 6.751, 22.843], [1.77, 8.225, 24.229], [5.283, 5.286, 18.719], [3.511, 1.83, 24.652], [0.016, 0.389, 23.122], [5.262, 4.222, 22.646], [0.016, 5.638, 23.13], [1.806, 0.177, 19.022], [5.271, 8.225, 24.233], [3.485, 5.115, 20.984], [5.064, 2.639, 19.46], [7.017, 0.387, 23.13], [5.398, 7.394, 17.059], [7.015, 1.827, 24.658], [3.515, 10.17, 20.996], [0.019, 9.52, 24.596], [1.767, 6.751, 22.841], [0.888, 5.442, 15.527], [8.738, 4.368, 20.403], [1.766, 1.501, 22.837], [8.429, 3.254, 18.562], [8.763, 2.974, 24.234], [1.711, 9.331, 20.495], [4.91, 7.784, 19.513], [5.237, 0.276, 18.898], [6.963, 1.66, 19.306], [1.11, 5.07, 18.671], [1.764, 2.973, 24.23], [7.022, 9.521, 24.606], [7.236, 9.939, 15.785], [3.189, 5.776, 16.829], [3.519, 7.081, 24.652], [10.355, 3.068, 20.523], [2.067, 8.234, 16.556], [5.355, 4.331, 20.49], [0.26, 1.633, 19.235], [7.91, 3.467, 16.588], [0.016, 1.826, 24.654], [3.517, 5.638, 23.128], [8.768, 6.752, 22.842], [3.53, 1.65, 18.493], [1.627, 4.332, 20.537], [8.766, 1.504, 22.84], [4.955, 4.761, 16.668], [7.298, 8.414, 19.957], [3.521, 9.523, 24.604], [0.02, 7.079, 24.657], [9.029, 1.937, 15.487], [8.763, 9.628, 20.51], [5.274, 9.472, 22.648], [5.267, 1.5, 22.844], [6.958, 5.601, 20.882], [8.77, 8.225, 24.23], [7.016, 5.636, 23.131], [0.004, 5.511, 21.066], [10.242, 8.34, 20.008], [3.516, 0.387, 23.127], [7.007, 4.269, 24.607], [1.773, 9.472, 22.643], [0.133, 0.155, 21.019], [5.263, 2.975, 24.232], [6.996, 0.275, 20.97], [8.895, 0.611, 19.138], [5.355, 9.447, 20.392], [8.758, 4.224, 22.649], [7.021, 7.077, 24.658], [1.764, 4.222, 22.647], [6.779, 6.823, 18.696], [0.009, 4.269, 24.603], [3.512, 4.272, 24.604], [0.654, 2.752, 14.062], [1.818, 4.15, 16.952], [8.654, 2.498, 12.969], [6.701, 7.907, 15.604], [9.949, 8.871, 12.444], [9.008, 4.343, 14.812], [9.006, 0.03, 15.023], [7.676, 4.069, 11.873], [0.42, 10.152, 14.826], [0.114, 6.904, 18.499], [6.721, 5.797, 12.119], [4.723, 4.852, 12.912], [5.089, 5.633, 14.755], [2.197, 6.845, 14.957], [4.84, 9.026, 14.662], [3.246, 0.533, 16.651], [0.894, 2.252, 17.484], [6.947, 1.667, 17.243], [2.276, 2.578, 19.812], [0.68, 7.397, 13.635], [3.532, 7.85, 12.586], [5.757, 1.063, 15.563], [8.658, 7.356, 12.901], [7.011, 5.189, 16.96], [2.032, 7.682, 19.334], [3.694, 3.203, 17.221], [1.379, 10.253, 16.581], [9.855, 5.887, 13.644], [6.194, 8.328, 12.583], [7.142, 3.08, 20.738], [3.589, 7.295, 18.091]]}, "structure_after_r2SCAN": {"cell_angstrom": [10.5, 10.5, 30.0], "elements": "O Si O O Si O O O Si O O O Si Si O O Si O O Si Si Si O O O O O O O Si Si O O Si O Si Si O Si O O O O O O O Si O O Si O Si O Si O Si O O O Si O O O Si O O Si Si O O O O O O Hf O O Hf O Hf O Hf O O Hf O O O O O O Hf O O Hf Hf O O Hf O Hf O O O O O O Hf Hf Hf O Hf O Hf Hf O Hf O O O O Hf O O O Hf Hf O O Hf O O O Hf O O Hf O O O Hf O O O Mg O Po Mg O Mg Mg O Po O Po O Po O O O O O O O Po O O O O Po Mg O O Mg", "tags": "111010011110011110000000011011011100110100001000111110100110100100001011222122221211212122112121111122112111112221121122112212211222121112221221111111111111111111111111111111", "positions_angstrom": [[7.8, 7.658, 17.027], [4.692, 8.854, 12.96], [5.94, 6.117, 9.295], [5.727, 4.44, 7.43], [2.755, 8.098, 11.028], [9.86, 3.636, 6.03], [4.069, 10.345, 7.768], [7.573, 7.748, 10.456], [2.03, 2.828, 13.156], [6.936, 3.707, 9.753], [2.141, 9.603, 11.096], [3.89, 1.062, 5.426], [5.192, 7.603, 6.214], [7.196, 2.033, 9.578], [0.814, 4.67, 9.705], [3.292, 5.644, 9.171], [1.684, 5.941, 9.297], [2.062, 2.992, 5.779], [9.553, 6.292, 6.188], [6.739, 4.906, 8.587], [4.602, 10.347, 6.223], [10.162, 10.208, 6.656], [0.714, 2.523, 7.966], [4.682, 3.587, 5.342], [3.867, 2.398, 7.685], [6.416, 1.022, 13.553], [3.238, 3.56, 13.93], [0.279, 1.008, 5.858], [8.671, 1.998, 8.907], [8.582, 8.683, 9.555], [3.622, 2.554, 6.065], [1.628, 7.085, 10.481], [4.411, 10.23, 12.135], [7.29, 7.268, 11.965], [6.201, 0.14, 6.391], [4.479, 6.776, 9.058], [9.51, 2.751, 14.16], [0.229, 2.19, 10.453], [4.22, 1.172, 8.71], [3.398, 1.161, 10.087], [7.399, 4.626, 5.454], [4.439, 8.884, 5.516], [8.222, 4.952, 7.901], [5.248, 6.187, 5.419], [5.826, 1.439, 8.966], [1.017, 6.368, 7.895], [5.783, 4.693, 5.837], [9.318, 7.638, 8.524], [1.704, 3.803, 11.906], [0.374, 3.78, 10.965], [7.276, 1.329, 11.028], [3.084, 0.387, 11.481], [2.412, 1.356, 12.569], [8.778, 4.847, 6.354], [5.874, 3.319, 12.438], [7.301, 9.563, 6.894], [8.658, 9.953, 6.115], [8.511, 10.216, 12.946], [5.924, 3.124, 15.32], [10.303, 7.266, 7.279], [8.582, 5.885, 18.764], [10.142, 0.188, 8.21], [4.367, 7.405, 7.584], [7.689, 1.01, 12.549], [7.586, 9.566, 8.496], [0.325, 8.695, 6.626], [10.347, 1.604, 8.977], [0.586, 2.57, 6.351], [9.654, 4.47, 11.774], [6.732, 8.081, 6.491], [9.579, 9.368, 10.571], [4.086, 7.963, 10.081], [8.508, 9.465, 22.262], [5.009, 6.742, 22.461], [1.51, 8.217, 23.847], [4.943, 5.229, 18.397], [3.251, 1.821, 24.271], [-0.244, 0.38, 22.741], [5.002, 4.213, 22.264], [-0.244, 5.629, 22.748], [1.44, 0.084, 18.576], [5.011, 8.216, 23.851], [3.232, 5.074, 20.61], [4.744, 2.496, 19.223], [6.757, 0.378, 22.748], [5.213, 7.324, 16.86], [6.755, 1.818, 24.276], [3.245, 10.195, 20.557], [-0.241, 9.512, 24.214], [1.507, 6.742, 22.459], [0.709, 5.408, 15.173], [8.55, 4.299, 20.046], [1.506, 1.493, 22.455], [8.552, 3.094, 18.216], [8.503, 2.965, 23.852], [1.434, 9.32, 20.115], [4.662, 7.661, 19.339], [5.014, 0.164, 18.486], [6.658, 1.527, 18.983], [0.919, 4.984, 18.307], [1.503, 2.964, 23.848], [6.762, 9.512, 24.224], [7.015, 9.882, 15.668], [3.006, 5.639, 16.512], [3.259, 7.072, 24.271], [10.142, 3.024, 20.264], [1.696, 8.128, 16.29], [5.078, 4.245, 20.135], [-0.11, 1.686, 18.819], [7.768, 3.385, 16.324], [-0.244, 1.818, 24.272], [3.257, 5.629, 22.746], [8.508, 6.743, 22.46], [3.22, 1.532, 18.168], [1.4, 4.259, 20.176], [8.506, 1.495, 22.458], [4.779, 4.627, 16.352], [7.043, 8.367, 19.638], [3.261, 9.515, 24.222], [-0.24, 7.07, 24.275], [8.941, 1.776, 15.325], [8.527, 9.573, 20.147], [5.014, 9.463, 22.266], [5.007, 1.491, 22.462], [6.688, 5.548, 20.487], [8.51, 8.216, 23.848], [6.756, 5.628, 22.749], [-0.207, 5.514, 20.658], [9.995, 8.291, 19.678], [3.256, 0.379, 22.745], [6.747, 4.261, 24.225], [1.513, 9.464, 22.261], [-0.138, 0.154, 20.634], [5.003, 2.966, 23.85], [6.729, 0.223, 20.615], [8.607, 0.507, 18.754], [5.09, 9.38, 20.051], [8.498, 4.215, 22.267], [6.761, 7.068, 24.276], [1.504, 4.213, 22.265], [6.571, 6.719, 18.477], [-0.251, 4.26, 24.221], [3.252, 4.264, 24.222], [0.626, 2.662, 13.991], [1.634, 4.045, 16.594], [8.64, 2.353, 12.822], [6.528, 7.85, 15.442], [9.954, 8.863, 12.496], [8.908, 4.189, 14.656], [8.766, -0.118, 14.863], [7.659, 4.004, 11.816], [0.165, 9.928, 14.443], [-0.09, 6.813, 18.235], [6.693, 5.75, 12.028], [4.725, 4.822, 12.713], [5.059, 5.648, 14.525], [2.076, 6.796, 14.713], [4.686, 9.018, 14.551], [2.982, 0.41, 16.282], [0.764, 2.213, 17.125], [6.763, 1.647, 16.982], [1.982, 2.49, 19.456], [0.688, 7.323, 13.294], [3.455, 7.826, 12.497], [5.552, 0.981, 15.368], [8.577, 7.303, 12.94], [6.816, 5.031, 16.826], [1.799, 7.599, 19.056], [3.536, 3.049, 16.907], [1.12, 10.174, 16.225], [9.852, 5.82, 13.517], [6.109, 8.235, 12.549], [6.915, 3.055, 20.255], [3.422, 6.95, 17.995]]}, "run_times": ["melt and quench of 2 cells with the learned potential PET-MAD, 64 runs (174 atoms): 2,159 to 5,844 s each on 4 vCPUs (AMD EPYC, Intel Xeon).", "r²SCAN relaxation, 128 runs (174 atoms): 508 to 2,954 s each on 16 vCPUs (AMD EPYC, Intel Xeon).", "HSE06 single point, 4 runs (174 atoms): 959 to 1,443 s each on 16 vCPUs (AMD EPYC)."]}